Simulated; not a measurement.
{"formula": "Cs2NaSmF6", "space_group": "Fm-3m", "property": "relaxed structure and formation energy", "method": {"name": "r²SCAN", "program": "our DFT code", "known_error": "On compounds of trivalent lanthanides with 4f in the core in our tests, it missed measured volumes by 1.5% and five formation enthalpies by 0.1 eV per atom on average. Its competing phases and elements may have used any of our builds. Put on one zero, their energies agreed within 0.13 meV per atom in nine of ten, but about one magnetic run in fifty ended in another state."}, "notes": ["A learned potential took the relaxation's first steps, and DFT finished it. No distortion of lower symmetry was looked for, except any that an order of spins or orbitals brings, so the crystal may be unstable against one.", "The hull is built from a list of measured and predicted phases of these elements, in the same method. Most of those were relaxed by a learned potential and then loosely by DFT, which in a few left the potential's cell as it was.", "The formation energy is relative to bcc Cs, bcc Na, rhombohedral Sm and F₂ molecules.", "Our list of phases has no other structure of this formula, so none was compared.", "The relaxed crystal is itself among the listed phases, one from the Materials Project.", "Sm is calculated as trivalent, with its 4f electrons held in the core, so their moment and levels are left out. Its PAW file is pslibrary's, regenerated with an added f projector that was set by agreement with VASP.", "Holding 4f in the core leaves false steps in formation energy from one lanthanide to the next. The energy above the hull mostly cancels these steps. A frozen 4f shell overstates the lanthanides' contraction. In our r²SCAN tests against measured cells, insulators' volumes were typically 2% too large with Pr or Nd and 1 to 2% too small with Dy to Tm, against 0.5% too large with Y, La or Lu. Sm's empty 4f level may really lie below the conduction band, and narrow the gap.", "The gap in r²SCAN is usually too narrow, unless a real 4f level lies inside it."], "structure": {"cell": {"a": 9.122}, "sites": [["Cs", "8c", 0.25, 0.25, 0.25], ["Na", "4a", 0, 0, 0], ["Sm", "4b", 0.5, 0.5, 0.5], ["F", "24e", 0.2545, 0, 0]], "relaxed_in": "r²SCAN", "before_relaxation": {"source": "a calculated one from the Open Quantum Materials Database", "space_group": "Fm-3m", "cell": {"a": 8.93}, "sites": [["Cs", "8c", 0.25, 0.25, 0.25], ["Na", "4a", 0, 0, 0], ["Sm", "4b", 0.5, 0.5, 0.5], ["F", "24e", 0.2508, 0, 0]]}}, "values": {"formation_energy_eV_per_atom": -3.558, "energy_above_hull_meV_per_atom": 0, "band_gap_eV": 7.9, "gap_is_direct": true, "least_direct_gap_eV": 7.9, "density_g_per_cm3": 4.84, "volume_Å3_per_atom": 18.98, "magnetic_order_without_4f_moments": "none", "dimensions_of_bonding": 3, "is_polar": false, "nearest_neighbours_Å": {"Sm–F": 2.24, "Na–F": 2.32, "Cs–F": 3.23}, "neighbours": {"Cs": "12 F at 3.23 Å [CsF₁₂ cuboctahedron]", "Na": "6 F at 2.32 Å [NaF₆ octahedron]", "Sm": "6 F at 2.24 Å [SmF₆ octahedron]", "F": "1 Sm at 2.24 Å, 1 Na at 2.32 Å and 4 Cs at 3.23 Å"}, "shortest_distances_of_other_pairs_Å": {"Cs–Na": 3.95, "Cs–Sm": 3.95}, "lowest_mixture_of_other_formulas": [{"formula": "Cs2SmF5", "space_group": "Pnma", "share_of_atoms": 0.8, "formation_energy_eV_per_atom": -3.711, "structure_is_from": "Alexandria"}, {"formula": "NaF", "space_group": "Fm-3m", "share_of_atoms": 0.2, "formation_energy_eV_per_atom": -2.951, "structure_is_from": "the Materials Project"}], "energy_above_that_mixture_meV_per_atom": 0}, "notes_on_the_results": {"notes": ["Through its 6 F, Na shares corners with 6 Sm. Through its 6 F, Sm shares corners with 6 Na. That count leaves out Cs.", "No moments survive from a start with parallel spins.", "The band gap is direct, at Γ. The valence bands are as high at a point near k = (0.14, 0.14, 0.05), to within 0.01 eV. Here k is in the reciprocal axes of the conventional cell."]}, "run_times": {"relaxation_and_ground_state": ["The learned potential PET-OMat, first guess at the structure, which DFT may not use (10 atoms): 7 s on 4 vCPUs (AMD EPYC).", "Our DFT code, r²SCAN single point, 2 runs (10 atoms): 5 s (6×6×6 k-mesh) and 8 s (4×4×4 k-mesh, spin-polarised) on 4 vCPUs (Intel Xeon).", "Our DFT code, r²SCAN relaxation (10 atoms, 4×4×4 k-mesh, 5 steps): 10 s on 4 vCPUs (Intel Xeon).", "Our DFT code, r²SCAN single point with band energies, 2 runs (10 atoms, 4×4×4 k-mesh): 9 s (bands at 16 k-points) and 10 s (bands at 32 k-points) on 4 vCPUs (Intel Xeon).", "Together these used 3.3 vCPU-minutes."]}}